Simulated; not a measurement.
{"kind": "a ferroelectric domain wall in a random alloy", "material": "Al₀.₉₁₇Ga₀.₀₈₃N", "phase": "wurtzite (P6₃mc), whose non-polar parent has flat hexagonal layers. That phase is assumed, and needn't be the stable one, nor switch in practice", "condition": "on its own relaxed lattice", "wall": "180° wall on (11-20), the armchair inversion boundary", "method": "Plane-wave PAW DFT at 0 K, with no applied field and no zero-point energy, in the DFT code, whose builds are named with the runs below. The main method is r²SCAN+rVV10, on whose forces the structures were relaxed. The periodic cell has 240 sites and two walls, and is 23 Å long. It holds one random arrangement (number 1), with the guests spread evenly over the planes, and its lattice is the single domain's, relaxed in the host's shape. The wall's energy is the mean of four walls, from two cells in which the domains have changed places, so that the alloy's local preference for either domain cancels. One wall was then put at four places, 1.6 Å apart, which climbing elastic bands join, with the wall held flat, so that all the rows of atoms in one plane reverse together. A wall that moves row by row meets lower barriers. The learned potential PET-MAD proposed starts and steps. It relaxed 6 shaken copies of each single domain, 11 of each place of the wall and several starting paths for each band, and DFT tried the lowest. A copy of a single domain in which a row had reversed wasn't counted, though in a rich alloy one can be lower. The values in r²SCAN, PBEsol, LDA and HSE06 are single points on the main method's structures, stretched as each one's lattice of the pure host is, which tend to agree better than separate relaxations would. In a rich alloy the pure host's stretch leaves the other methods under stress. The DFT code's energies are on a shifted 2×2×1 k-mesh, at a cutoff of 540 eV (510 in HSE06). Its search for lower electronic states was on for each of those points, which were closed shells, without spin.", "numerical_checks": "One arrangement in a small cell is only a sample. Along one series of AlScN the wall's energy strayed from a smooth trend by up to about 20%. Barriers hold only for the cell that is named, since in AlN eight lone defects' effects on one changed by 100% of their mean size, on average, in a cell of twice the area.", "series": ["The 180° wall on (11-20), the armchair inversion boundary, in AlN alloyed with Ga, in arrangement 1, changing the share of its Al that is replaced", "The 180° wall on (11-20), the armchair inversion boundary, in AlN with about 8% of its Al replaced, in arrangement 1, changing the guests"], "lab_check": "No measured barrier or binding energy was found, nor any directly measured wall energy, so those are unchecked. The main method met five of six marks on walls' structure and gap, which were set beforehand. At GaN's (10-10) wall one domain's Ga layers lie 7.5 pm along c from the other's N layers, against a measured 8 ± 1 (7% less), and the wall expands by 4.7 pm, against 0 ± 4, which is the miss (1.7% of the planes' spacing; Labat et al., doi:10.1021/acsnano.5b03857). That plane is lower than (11-20), as is seen. The gap there is unchanged within 0.4%, where luminescence suggests a fall of 0.55% (arXiv:1607.04036). That met its mark only barely, so small changes of a gap shouldn't be trusted. In GaN with 31% Sc, the steps between facing columns are 2% larger for the metals, and 15% smaller for N, than those imaged in a film that its authors modelled at that share (arXiv:2312.08645).", "wall_energy_mJ_per_m2": {"r²SCAN+rVV10": 306, "r²SCAN": 291, "PBEsol": 300, "LDA": 316, "HSE06": 295}, "mean_barrier_of_the_three_steps_in_both_directions_mJ_per_m2": {"r²SCAN+rVV10": 316, "r²SCAN": 316, "PBEsol": 288, "LDA": 304, "HSE06": 312}, "agreement": "The methods agree on the sign of the wall's energy, and span 8% of the largest value. The methods agree on the sign of the mean barrier to one step of the wall, and span 9% of the largest value.", "frame": "The wall lies in the xy plane, with the domain A above it and B below, and a step moves it upwards, so that B grows. From the non-polar parent, A's cations are shifted against its anions towards +x, and B's towards −x, and at a 90° wall both towards +z as well. A row is a line of atoms along x.", "steps": [{"band": 1, "cations_in_the_rows_that_reverse": {"Al": 8}, "barrier_upwards_and_downwards_eV": {"r²SCAN+rVV10": [2.129, 2.132], "r²SCAN": [2.135, 2.138], "PBEsol": [1.953, 1.954], "LDA": [2.029, 2.029], "HSE06": [2.104, 2.107]}}, {"band": 2, "cations_in_the_rows_that_reverse": {"Al": 7, "Ga": 1}, "barrier_upwards_and_downwards_eV": {"r²SCAN+rVV10": [2.125, 2.073], "r²SCAN": [2.131, 2.078], "PBEsol": [1.948, 1.904], "LDA": [2.024, 1.975], "HSE06": [2.1, 2.048]}}, {"band": 3, "cations_in_the_rows_that_reverse": {"Al": 7, "Ga": 1}, "barrier_upwards_and_downwards_eV": {"r²SCAN+rVV10": [2.122, 2.128], "r²SCAN": [2.129, 2.134], "PBEsol": [1.944, 1.951], "LDA": [2.018, 2.026], "HSE06": [2.097, 2.103]}}], "in_r²SCAN+rVV10": {"lattice_Å": {"a": 3.109, "c": 4.993}, "shift_between_the_domains_as_a_share_of_the_pure_host's": 1.01, "wall's_area_in_the_cell_Å2": 107.5, "pure_host's_wall_energy_mJ_per_m2": 299, "bonds_and_charges": {"about": "An ion's neighbours are the counter-ions within 1.27 times the mean of its three shortest bonds.", "in_a_single_domain": {"Al": {"ions_by_number_of_neighbours": {"4": 110}, "shortest_mean_longest_bond_Å": [1.874, 1.89, 1.905], "least_and_most_Bader_charge": [2.5, 2.5]}, "N": {"least_and_most_Bader_charge": [-2.5, -2.08]}, "Ga": {"ions_by_number_of_neighbours": {"4": 10}, "shortest_mean_longest_bond_Å": [1.931, 1.941, 1.954], "least_and_most_Bader_charge": [1.65, 1.66]}}, "within_2.9_Å_of_the_walls": {"Al": {"ions_by_number_of_neighbours": {"4": 59}, "shortest_mean_longest_bond_Å": [1.848, 1.883, 1.922], "least_and_most_Bader_charge": [2.5, 2.5]}, "N": {"least_and_most_Bader_charge": [-2.5, -2.09]}, "Ga": {"ions_by_number_of_neighbours": {"4": 5}, "shortest_mean_longest_bond_Å": [1.897, 1.935, 1.988], "least_and_most_Bader_charge": [1.66, 1.67]}}}}, "gap_on_the_k-mesh,_which_misses_Γ,_in_a_single_domain_and_with_the_walls_eV": {"r²SCAN+rVV10": [5.3, 5.16], "HSE06": [6.09, 5.95]}, "structure_in_r²SCAN+rVV10": {"about": "The atoms within 2.9 Å of the plane where the domains were joined, in Å.", "cell": [[9.986, 0.0, 0.0], [0.0, 10.771, 0.0], [0.0, 2.691, 23.395]], "atoms": ["Al -0.279 4.401 -2.345", "Al 2.194 6.195 -2.339", "N 0.306 6.193 -2.341", "N 2.763 4.403 -2.351", "Al -0.277 9.791 -2.339", "Al 2.221 0.808 -2.350", "N 0.330 0.804 -2.357", "N 2.820 9.789 -2.352", "Ga 4.707 4.393 -2.345", "Al 7.231 6.194 -2.346", "N 5.349 6.209 -2.315", "N 7.812 4.402 -2.355", "Al 4.714 9.796 -2.345", "Al 7.211 0.807 -2.357", "N 5.315 0.811 -2.354", "N 7.814 9.791 -2.347", "Al -0.248 1.730 -0.830", "Al 2.217 3.480 -0.815", "N 0.306 3.500 -0.812", "N 2.803 1.719 -0.820", "Al -0.265 7.118 -0.815", "Al 2.235 8.865 -0.824", "N 0.317 8.880 -0.816", "N 2.806 7.097 -0.818", "Al 4.720 1.720 -0.824", "Al 7.234 3.487 -0.819", "N 5.323 3.466 -0.776", "N 7.828 1.734 -0.859", "Al 4.721 7.118 -0.813", "Al 7.217 8.858 -0.832", "N 5.300 8.877 -0.825", "N 7.810 7.101 -0.818", "Al 0.428 9.800 0.823", "Al 2.896 0.786 0.821", "N -0.095 0.807 0.804", "N 2.339 9.784 0.817", "Al 0.411 4.425 0.826", "Al 2.909 6.171 0.822", "N -0.164 6.191 0.824", "N 2.325 4.409 0.819", "Al 5.396 9.789 0.819", "Ga 7.903 0.782 0.822", "N 4.809 0.772 0.791", "N 7.308 9.751 0.818", "Al 5.414 4.429 0.831", "Al 7.906 6.178 0.819", "N 4.824 6.187 0.817", "N 7.334 4.410 0.825", "Al 0.440 7.099 2.344", "Al 2.924 8.885 2.350", "N -0.173 8.885 2.351", "N 2.330 7.096 2.351", "Al 0.437 1.712 2.352", "Al 2.914 3.505 2.349", "N -0.164 3.502 2.358", "N 2.331 1.711 2.359", "Al 5.408 7.095 2.346", "Al 7.919 8.884 2.350", "N 4.814 8.883 2.352", "N 7.297 7.114 2.320", "Ga 5.412 1.711 2.356", "Al 7.931 3.509 2.353", "N 4.797 3.543 2.357", "N 7.352 1.728 2.394"]}, "run_times": ["r²SCAN+rVV10 relaxation of the unit cell, with starts or steps proposed by the learned potential PET-MAD, and its Berry phases (4 atoms): 26 s on 8 vCPUs (AMD EPYC).", "r²SCAN+rVV10 relaxations and elastic bands of a clean wall in the DFT code, with starts or steps proposed by the learned potential PET-MAD (60 atoms): 322 s on 8 vCPUs (AMD EPYC).", "r²SCAN+rVV10 single points, with a search for lower electronic states (60 atoms): 61 s on 8 vCPUs (AMD EPYC).", "r²SCAN+rVV10 relaxations of the alloy's two single domains, in the DFT code, with starts or steps proposed by the learned potential PET-MAD (240 atoms): 331 s on 16 vCPUs (AMD EPYC).", "r²SCAN+rVV10 relaxations of the alloy with the wall at one place, in the DFT code, with starts or steps proposed by the learned potential PET-MAD, 5 runs (240 atoms): 205 to 268 s each on 16 vCPUs (AMD EPYC).", "r²SCAN+rVV10 elastic bands of one step of the wall, in the DFT code, with starts or steps proposed by the learned potential PET-MAD, 3 runs (240 atoms): 986 to 1,041 s each on 16 vCPUs (AMD EPYC).", "r²SCAN+rVV10 single points, with a search for lower electronic states (240 atoms): 542 s on 16 vCPUs (AMD EPYC).", "r²SCAN relaxation of the unit cell, with starts or steps proposed by the learned potential PET-MAD, and its Berry phases (4 atoms): 22 s on 8 vCPUs (AMD EPYC).", "r²SCAN single points, with a search for lower electronic states (240 atoms): 364 s on 16 vCPUs (AMD EPYC).", "PBEsol relaxation of the unit cell, with starts or steps proposed by the learned potential PET-MAD, and its Berry phases (4 atoms): 20 s on 8 vCPUs (AMD EPYC).", "PBEsol single points, with a search for lower electronic states (240 atoms): 316 s on 16 vCPUs (Intel Xeon).", "LDA relaxation of the unit cell, with starts or steps proposed by the learned potential PET-MAD, and its Berry phases (4 atoms): 17 s on 8 vCPUs (AMD EPYC).", "LDA single points, with a search for lower electronic states (240 atoms): 272 s on 16 vCPUs (AMD EPYC).", "HSE06 relaxation of the unit cell, with starts or steps proposed by the learned potential PET-MAD (4 atoms): 19 s on 8 vCPUs (AMD EPYC).", "HSE06 single points, with a search for lower electronic states (240 atoms): 134 s on one H200."]}